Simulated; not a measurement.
{"formula": "Ir2TiIn", "space_group": "I4/mmm", "property": "relaxed structure and formation energy", "method": {"name": "r²SCAN", "program": "our DFT code", "known_error": "On alloys and other crystals with few anions or none in our tests, it missed measured formation enthalpies by 0.05 eV per atom and volumes by 1.5% on average. Its competing phases and elements may have used any of our builds. Put on one zero, their energies agreed within 0.13 meV per atom in nine of ten, but about one magnetic run in fifty ended in another state."}, "notes": ["A learned potential took the relaxation's first steps, and DFT finished it. No distortion of lower symmetry was looked for, except any that an order of spins or orbitals brings, so the crystal may be unstable against one.", "The values with spin–orbit coupling rest on a further run, with no atom moved. All the others leave it out. In our tests on six compounds, our DFT code and VASP differed by 0.01 eV per atom on average in the coupling's effect on the formation energy.", "The hull is built from a list of measured and predicted phases of these elements, in the same method. Most of those were relaxed by a learned potential and then loosely by DFT, which in a few left the potential's cell as it was.", "In our tests the cohesive energies of 22 transition metals missed by 0.4 eV per atom on average, and a compound carries its elements' errors in proportion.", "The states at the Fermi level are averaged over about 0.1 eV.", "The formation energy is relative to fcc Ir, ω-Ti (lower in r²SCAN than its usual form) and tetragonal In."], "values": {"formation_energy_eV_per_atom": -0.667, "energy_above_hull_meV_per_atom": 26, "cohesive_energy_eV_per_atom": 6.0, "band_gap_eV": 0.0, "states_at_fermi_level_per_eV_per_atom": 0.26, "unenhanced_sommerfeld_coefficient_mJ_per_K2_per_mol_of_atoms": 0.62, "density_g_per_cm3": 14.48, "volume_Å3_per_atom": 15.68, "magnetic_order": "none", "formation_energy_with_spin_orbit_eV_per_atom": -0.647, "band_gap_with_spin_orbit_eV": 0.0, "states_at_fermi_level_with_spin_orbit_per_eV_per_atom": 0.28, "dimensions_of_bonding": 3, "is_polar": false, "nearest_neighbours_Å": {"Ir–In": 2.75, "Ir–Ti": 2.75}, "neighbours": {"Ir": "4 Ti at 2.75 Å, 4 In at 2.75 Å and 4 Ir at 2.97 Å [cuboctahedron]", "Ti": "8 Ir at 2.75 Å and 4 In at 2.97 Å [cuboctahedron]", "In": "8 Ir at 2.75 Å and 4 Ti at 2.97 Å [cuboctahedron]"}, "lowest_mixture_of_other_formulas": [{"formula": "Ti2Ir3In2", "space_group": "R-3m", "share_of_atoms": 0.636, "formation_energy_eV_per_atom": -0.716, "structure_is_by_analogy": true}, {"formula": "TiIr3", "space_group": "Pm-3m", "share_of_atoms": 0.273, "formation_energy_eV_per_atom": -0.782, "structure_is_from": "the Materials Project"}, {"formula": "IrIn3", "space_group": "Pnma", "share_of_atoms": 0.091, "formation_energy_eV_per_atom": -0.269, "structure_is_from": "the Materials Project"}], "energy_above_that_mixture_meV_per_atom": 26}, "structure": {"cell": {"a": 4.195, "c": 7.13}, "sites": [["Ir", "4d", 0, 0.5, 0.25], ["Ti", "2a", 0, 0, 0], ["In", "2b", 0, 0, 0.5]], "relaxed_in": "r²SCAN", "before_relaxation": {"source": "a calculated one from the Alexandria database", "space_group": "I4/mmm", "cell": {"a": 4.215, "c": 7.209}, "sites": [["Ir", "4d", 0, 0.5, 0.25], ["Ti", "2a", 0, 0, 0], ["In", "2b", 0, 0, 0.5]]}}, "notes_on_the_results": {"notes": ["Another structure of this formula, one built by analogy with a form of Rh₂TiIn, in space group Fm-3m, lies 99 meV per atom above the crystal.", "No lower state came from starting with parallel spins."]}, "run_times": {"relaxation_and_ground_state": ["The learned potential PET-MAD, first guess at the structure, which DFT may not use (4 atoms): 12 s on 4 vCPUs (AMD EPYC).", "Our DFT code, r²SCAN single point, 4 runs (4 atoms): from 6 s (600 k-points, light settings) to 10 s (600 k-points, spin-polarised, light settings) on 4 vCPUs (Intel Xeon), summing to 35 s.", "Our DFT code, r²SCAN relaxation (4 atoms, 600 k-points, 5 steps): 10 s on 4 vCPUs (Intel Xeon).", "Our DFT code, r²SCAN relaxation (4 atoms, 3,456 k-points, 5 steps): 7 s on 16 vCPUs (AMD EPYC).", "Our DFT code, r²SCAN single point with band energies (4 atoms, 800 k-points, bands at 301 k-points): 16 s on 4 vCPUs (Intel Xeon).", "Our DFT code, r²SCAN single point with density of states (4 atoms, 14×14×14 k-mesh): 18 s on 4 vCPUs (Intel Xeon).", "Our DFT code, r²SCAN+SOC single point with density of states (4 atoms, 14×14×14 k-mesh): 10 s on 16 vCPUs (AMD EPYC).", "Together these used 11 vCPU-minutes."]}}